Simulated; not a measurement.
{"subject": "A step of wet etching: the Si–N bond of SiF₂–NH in the ring SiF₂NH(SiH₂NH)₃, attacked in water by H₃O⁺ (hydrolysis), with 3 further water molecules", "context": "The cluster is a free molecule that stands for one site of silicon nitride, with no lattice to hold it. The etchant is met in acid baths. Clusters and etchants are crossed systematically, so this needn't be a workable etch, and one step's rate isn't a film's etch rate.", "cluster_smiles": "F[Si:1]1(F)N[SiH2]N[SiH2]N[SiH2][NH:2]1", "etchant_smiles": "[OH3+:3]", "numbered_atoms": "1 is the centre, 2 leaves it, and 3 or an atom like it attacks. Protons on N, O, S and halogens are free to move, so the names are of the starting forms.", "total_charge": 1, "method": {"search": "A learned potential (OrbMol-v2), with a correction for the solvent that we fitted to DFT, searched at random for the complexes, intermediates and saddles, with protons passing directly or by way of the other molecules. It kept only paths on which the named etchant breaks the named bond, though a water may bind the centre too, and which leave the cluster's other bonds whole. So an attack by another of the molecules, on another bond or on a capping group may be faster. Most of that search ran on a quicker network that we taught to copy the potential, which then refined the lowest. All structures are closed shells, so no path by way of radicals, or of the solid's own electrons and holes, was searched.", "structures_and_vibrations": "B3LYP-D4 in PySCF, in a C-PCM continuum of water with SMD's radii (but at least 2 Å for metals), then converged the lowest candidates, followed each saddle downhill to both its ends by relaxations in short steps, and gave the vibrations, by differences of its forces. Its basis is def2-SVP on H to F, and def2-TZVP on heavier atoms without the main groups' f functions, with diffuse functions on N, chalcogens and halogens. Every structure, vibration and energy here is from DFT or beyond. ", "energies": "Final energies are single points by PySCF, in the def2-TZVPD basis with density fitting, in SMD's continuum of water at 25 °C, with SMD18's radii for Br and I and at least 2 Å for each metal. Elements past Kr have def2's scalar-relativistic core potentials, and there is no other relativity, no spin–orbit coupling and no counterpoise correction. The second continuum is C-PCM, with 1.2 times the van der Waals radii (1.32 Å for H, and at least 2.4 Å for metals) and no surface tensions. The values in a vacuum are on the same structures. There most ions with two or more negative charges don't bind their last electrons, which only the basis holds in. CCSD(T) is a composite estimate of its basis limit in a vacuum, with ωB97M-V's solvation energy added: Hartree–Fock in quadruple zeta, MP2's correlation extrapolated from triple and quadruple zeta (both by PySCF), and Psi4's DLPNO-CCSD(T) less its local MP2 in triple zeta, with its normal cut-offs, but for a tight one on pairs and looser ones on triples. The bases are jun-cc-pV(n+d)Z for H, B to F and Al to Cl, cc-pwCVnZ for the d block, and aug-cc-pwCVnZ less its highest diffuse shell for the heavier p block, with core potentials from Cu on. The d block's outer cores and the heavier p block's d shells are correlated, and other cores are frozen. On 14 small reactions of ours, the local approximation was 0.014 eV (0.6% of their mean size) from canonical CCSD(T) on average, and at most 0.04 eV (3%), and bound every complex a little too weakly.", "charges_and_bond_orders": "Charges, Wiberg's bond orders (both in intrinsic atomic orbitals) and frontier levels are ωB97M-V's in SMD. Atoms are numbered by their lines in that point's own structure, and angles are in degrees.", "free_energies": "A free energy adds to each method's energy the zero-point and thermal terms of a rigid rotor and harmonic oscillator, with Grimme's free-rotor entropy for soft modes, at 1 mol/L. Each state is the lowest arrangement that was found for it, with no symmetry number or entropy of conformers, so values are for one bond. Changes of conformer and of hydrogen bonds, the moves of protons away from an intermediate's centre or within the reactants' and products' complexes, and a metal's uptake of water are all taken to be fast.", "barriers_and_rates": "The barrier is the largest rise in free energy along the path, from the separate reactants, their complex, or any intermediate that is reached before that rise's top. B3LYP-D4, with estimated thermal terms, judges which minima off the path are so reached. But where such a minimum seemed deep enough to raise the barrier, and its way in lay within about 30 kJ/mol of that top, ωB97M-V at 25 °C settles it for all methods. Every method's barrier is along the path that is lowest by ωB97M-V, which needn't be its own lowest. Rates are Eyring's, with no tunnelling or recrossing. The continuum is that of pure water at 25 °C at every temperature, which is a rough stand-in for a hot or concentrated bath, and its own entropy is counted in the energy. Bringing molecules together costs a gas's entropy here, so a barrier from the separate reactants probably grows too fast with temperature, by roughly 15 kJ/mol in 100 K, and these rates give no reliable activation energy."}, "known_errors": "These calculations missed their check against measurements, in every method. On 31 measured rates of molecules in water, ωB97M-V's barriers are 13 kJ/mol (17%) off on average, which is over a hundredfold in rate. It orders 49 of 53 clearly different pairs of molecules' rates rightly, but its differences are about as far off as the measured ones are large. Against 19 etch rates of Si, Ge and their compounds, each taken as one site's barrier, it's 27 kJ/mol (30%) off, and orders only 16 of 21 clear pairs rightly, so it doesn't predict selectivities. Its 22 activation energies are 30 kJ/mol (51%) too low on average. No molecule tested an oxidation, fluoride's attack on Si, or any bond of Si or Ge but Si–O, and nothing tested HfO₂, ZrO₂, a low-k film or any III–V compound but AlN. For Si–N bonds, ωB97M-V's barriers are 38 kJ/mol (40%) too low on average against six etch rates of silicon nitride, and they wrongly make it faster than silica in dilute HF. Water's own path also runs in such a bath, so a barrier above water's doesn't mean that this etchant slows the step. In our own tests, three new searches in place of the one, with an earlier and less thorough way of following them up, moved 102 barriers by 4 kJ/mol (6%) on average, 13 of them by over 10, and by at most 26. Converging and vibrating the structures again in a triple-zeta basis on every atom moved 21 smaller cases' barriers by 1.2 kJ/mol (1.4%) on average, and by at most 4. The forces leave out the grid's response. Adding it, on a finer grid, moved 34 structures' free energies by 0.3 kJ/mol on average (0.4% of a typical barrier), and by at most 3.", "separate_reactants": {"about": "The zero of every level is the cluster alone at 1 mol/L, and the etchant together with its waters at 1 mol/L, each in the continuum.", "cluster": {"centre": "Si2", "centre's_charge": 1.96, "centre's_neighbours": [{"atoms": "Si2–N10", "group": "NH(Si), which leaves", "length_ang": 1.69, "bond_order": 0.81, "charge": -1.21, "hydrogen_bonds_accepted": 0}, {"atoms": "Si2–F1", "group": "F", "length_ang": 1.61, "bond_order": 0.64, "charge": -0.58, "hydrogen_bonds_accepted": 0, "angle_from_the_leaving_atom": 113}, {"atoms": "Si2–F3", "group": "F", "length_ang": 1.614, "bond_order": 0.61, "charge": -0.58, "hydrogen_bonds_accepted": 0, "angle_from_the_leaving_atom": 106}, {"atoms": "Si2–N4", "group": "NH(Si)", "length_ang": 1.686, "bond_order": 0.83, "charge": -1.21, "hydrogen_bonds_accepted": 0, "angle_from_the_leaving_atom": 114}], "highest_filled_eV": -9.672, "lowest_empty_eV": 0.841}, "etchant_with_its_waters": {"molecules": "H₃O⁺ + 3 H₂O", "highest_filled_eV": -12.24, "imaginary_modes_counted_as_real_per_cm": ["30i"]}}, "mechanism": "associative: the centre takes a new group, and the bond breaks afterwards", "lowest_path_found": [{"point": "the reactants' complex", "molecules": "Si₄H₁₁N₄F₂⁺ + 4 H₂O", "free_energy_at_25_C_kJ_per_mol": {"ωB97M-V": 34.7, "PBE0-D3(BJ)": 29.6, "r²SCAN-D4": 34.5, "LC-ωPBE-D3(BJ)": 31.2, "ωB97M-V in C-PCM": 31.9}, "energy_without_thermal_terms_by_ωB97M-V_kJ_per_mol": -35.2, "centre": "Si2", "centre's_charge": 1.97, "centre's_neighbours": [{"atoms": "Si2–N10", "group": "NH(Si), which leaves", "length_ang": 1.692, "bond_order": 0.82, "charge": -1.21, "hydrogen_bonds_accepted": 1}, {"atoms": "Si2–F1", "group": "F", "length_ang": 1.602, "bond_order": 0.65, "charge": -0.57, "hydrogen_bonds_accepted": 0, "angle_from_the_leaving_atom": 110}, {"atoms": "Si2–F3", "group": "F", "length_ang": 1.606, "bond_order": 0.63, "charge": -0.57, "hydrogen_bonds_accepted": 0, "angle_from_the_leaving_atom": 112}, {"atoms": "Si2–N4", "group": "NH(Si)", "length_ang": 1.699, "bond_order": 0.78, "charge": -1.21, "hydrogen_bonds_accepted": 0, "angle_from_the_leaving_atom": 112}]}, {"point": "saddle 1", "what": "Between the two ends of its descents, Si2–O14 forms.", "unstable_mode_per_cm": "30i", "that_mode_mostly_changes": ["Si2–O14"], "free_energy_at_25_C_kJ_per_mol": {"ωB97M-V": 52.9, "PBE0-D3(BJ)": 51.7, "r²SCAN-D4": 53.2, "LC-ωPBE-D3(BJ)": 53.7, "ωB97M-V in C-PCM": 48.1}, "energy_without_thermal_terms_by_ωB97M-V_kJ_per_mol": -9.7, "centre": "Si2", "centre's_charge": 1.99, "centre's_neighbours": [{"atoms": "Si2–N10", "group": "NH₂(Si), which leaves", "length_ang": 1.784, "bond_order": 0.62, "charge": -1.0, "hydrogen_bonds_accepted": 0}, {"atoms": "Si2–F1", "group": "F", "length_ang": 1.593, "bond_order": 0.67, "charge": -0.56, "hydrogen_bonds_accepted": 0, "angle_from_the_leaving_atom": 104}, {"atoms": "Si2–F3", "group": "F", "length_ang": 1.594, "bond_order": 0.66, "charge": -0.56, "hydrogen_bonds_accepted": 0, "angle_from_the_leaving_atom": 105}, {"atoms": "Si2–N4", "group": "NH(Si)", "length_ang": 1.667, "bond_order": 0.87, "charge": -1.21, "hydrogen_bonds_accepted": 0, "angle_from_the_leaving_atom": 116}, {"atoms": "Si2–O14", "group": "OH₂", "length_ang": 3.233, "bond_order": 0, "charge": -0.81, "hydrogen_bonds_accepted": 1, "angle_from_the_leaving_atom": 79}]}, {"point": "intermediate 1", "what": "an adduct", "molecules": "Si₄H₁₃N₄OF₂⁺ + 3 H₂O", "free_energy_at_25_C_kJ_per_mol": {"ωB97M-V": 19.2, "PBE0-D3(BJ)": 18.9, "r²SCAN-D4": 13.0, "LC-ωPBE-D3(BJ)": 15.9, "ωB97M-V in C-PCM": 19.6}, "energy_without_thermal_terms_by_ωB97M-V_kJ_per_mol": -50.9, "note": "It's the same molecule as intermediate 3, but for its conformer and any protons away from the centre, with a like group named as the one that leaves. So no saddle need be crossed between them.", "centre": "Si2", "centre's_charge": 1.92, "centre's_neighbours": [{"atoms": "Si2–N10", "group": "NH₂(Si), which leaves", "length_ang": 1.862, "bond_order": 0.53, "charge": -0.95, "hydrogen_bonds_accepted": 0}, {"atoms": "Si2–F1", "group": "F", "length_ang": 1.7, "bond_order": 0.48, "charge": -0.61, "hydrogen_bonds_accepted": 1, "angle_from_the_leaving_atom": 88}, {"atoms": "Si2–F3", "group": "F", "length_ang": 1.684, "bond_order": 0.52, "charge": -0.64, "hydrogen_bonds_accepted": 0, "angle_from_the_leaving_atom": 88}, {"atoms": "Si2–N4", "group": "NH(Si)", "length_ang": 1.706, "bond_order": 0.81, "charge": -1.18, "hydrogen_bonds_accepted": 0, "angle_from_the_leaving_atom": 120}, {"atoms": "Si2–O11", "group": "OH₂", "length_ang": 1.714, "bond_order": 0.6, "charge": -0.72, "hydrogen_bonds_accepted": 0, "angle_from_the_leaving_atom": 114}], "imaginary_modes_counted_as_real_per_cm": ["66i"]}, {"point": "saddle 2", "what": "Between the two ends of its descents, H25 moves from O11 to O14.", "unstable_mode_per_cm": "476i", "that_mode_mostly_changes": ["O14–H25", "O11–H25"], "free_energy_at_25_C_kJ_per_mol": {"ωB97M-V": 18.4, "PBE0-D3(BJ)": 16.6, "r²SCAN-D4": 9.6, "LC-ωPBE-D3(BJ)": 14.2, "ωB97M-V in C-PCM": 19.6}, "energy_without_thermal_terms_by_ωB97M-V_kJ_per_mol": -49.0, "note": "By ωB97M-V, with the thermal terms, it lies under a neighbouring minimum, and so is no barrier from that side.", "centre": "Si2", "centre's_charge": 1.91, "centre's_neighbours": [{"atoms": "Si2–N10", "group": "NH₂(Si), which leaves", "length_ang": 1.867, "bond_order": 0.53, "charge": -0.95, "hydrogen_bonds_accepted": 0}, {"atoms": "Si2–F1", "group": "F", "length_ang": 1.706, "bond_order": 0.48, "charge": -0.61, "hydrogen_bonds_accepted": 1, "angle_from_the_leaving_atom": 87}, {"atoms": "Si2–F3", "group": "F", "length_ang": 1.69, "bond_order": 0.51, "charge": -0.64, "hydrogen_bonds_accepted": 0, "angle_from_the_leaving_atom": 87}, {"atoms": "Si2–N4", "group": "NH(Si)", "length_ang": 1.71, "bond_order": 0.8, "charge": -1.18, "hydrogen_bonds_accepted": 0, "angle_from_the_leaving_atom": 120}, {"atoms": "Si2–O11", "group": "OH₂", "length_ang": 1.697, "bond_order": 0.64, "charge": -0.76, "hydrogen_bonds_accepted": 0, "angle_from_the_leaving_atom": 115}], "other_changing_bonds": [{"atoms": "O11–H25", "length_ang": 1.178, "bond_order": 0.44}, {"atoms": "O14–H25", "length_ang": 1.237, "bond_order": 0.39}], "other_imaginary_modes_counted_as_real_per_cm": ["71i"]}, {"point": "intermediate 2", "what": "an adduct", "molecules": "Si₄H₁₃N₄OF₂⁺ + 3 H₂O", "free_energy_at_25_C_kJ_per_mol": {"ωB97M-V": 9.9, "PBE0-D3(BJ)": 11.6, "r²SCAN-D4": 10.3, "LC-ωPBE-D3(BJ)": 7.1, "ωB97M-V in C-PCM": 8.2}, "energy_without_thermal_terms_by_ωB97M-V_kJ_per_mol": -77.1, "note": "It's the same molecule as intermediate 4, but for its conformer and any protons away from the centre, with a like group named as the one that leaves. So no saddle need be crossed between them.", "centre": "Si2", "centre's_charge": 1.9, "centre's_neighbours": [{"atoms": "Si2–N10", "group": "NH₂(Si), which leaves", "length_ang": 1.858, "bond_order": 0.53, "charge": -0.96, "hydrogen_bonds_accepted": 0}, {"atoms": "Si2–F1", "group": "F", "length_ang": 1.706, "bond_order": 0.5, "charge": -0.65, "hydrogen_bonds_accepted": 0, "angle_from_the_leaving_atom": 88}, {"atoms": "Si2–F3", "group": "F", "length_ang": 1.721, "bond_order": 0.46, "charge": -0.62, "hydrogen_bonds_accepted": 1, "angle_from_the_leaving_atom": 88}, {"atoms": "Si2–N4", "group": "NH(Si)", "length_ang": 1.735, "bond_order": 0.73, "charge": -1.18, "hydrogen_bonds_accepted": 0, "angle_from_the_leaving_atom": 116}, {"atoms": "Si2–O14", "group": "OH", "length_ang": 1.659, "bond_order": 0.76, "charge": -0.9, "hydrogen_bonds_accepted": 0, "angle_from_the_leaving_atom": 116}]}, {"point": "saddle 3", "what": "Between the two ends of its descents, Si2–N10 breaks.", "unstable_mode_per_cm": "140i", "that_mode_mostly_changes": ["Si2–N10"], "free_energy_at_25_C_kJ_per_mol": {"ωB97M-V": 25.1, "PBE0-D3(BJ)": 28.1, "r²SCAN-D4": 24.4, "LC-ωPBE-D3(BJ)": 27.1, "ωB97M-V in C-PCM": 24.3}, "energy_without_thermal_terms_by_ωB97M-V_kJ_per_mol": -59.2, "centre": "Si2", "centre's_charge": 1.96, "centre's_neighbours": [{"atoms": "Si2–N10", "group": "NH₂(Si), which leaves", "length_ang": 2.473, "bond_order": 0.2, "charge": -0.99, "hydrogen_bonds_accepted": 0}, {"atoms": "Si2–F1", "group": "F", "length_ang": 1.641, "bond_order": 0.57, "charge": -0.61, "hydrogen_bonds_accepted": 0, "angle_from_the_leaving_atom": 176}, {"atoms": "Si2–F3", "group": "F", "length_ang": 1.61, "bond_order": 0.63, "charge": -0.58, "hydrogen_bonds_accepted": 0, "angle_from_the_leaving_atom": 78}, {"atoms": "Si2–N4", "group": "NH(Si)", "length_ang": 1.72, "bond_order": 0.74, "charge": -1.19, "hydrogen_bonds_accepted": 0, "angle_from_the_leaving_atom": 84}, {"atoms": "Si2–O14", "group": "OH", "length_ang": 1.623, "bond_order": 0.79, "charge": -0.9, "hydrogen_bonds_accepted": 1, "angle_from_the_leaving_atom": 84}]}, {"point": "the products' complex", "molecules": "Si₄H₁₅N₄O₂F₂⁺ + 2 H₂O", "free_energy_at_25_C_kJ_per_mol": {"ωB97M-V": -47.4, "PBE0-D3(BJ)": -45.6, "r²SCAN-D4": -50.9, "LC-ωPBE-D3(BJ)": -49.1, "ωB97M-V in C-PCM": -51.8}, "energy_without_thermal_terms_by_ωB97M-V_kJ_per_mol": -128.8, "centre": "Si2", "centre's_charge": 1.95, "centre's_neighbours": [{"atoms": "Si2–N10", "group": "NH₃(Si), which leaves", "length_ang": 3.856, "bond_order": 0, "charge": -0.8, "hydrogen_bonds_accepted": 0}, {"atoms": "Si2–F1", "group": "F", "length_ang": 1.686, "bond_order": 0.54, "charge": -0.63, "hydrogen_bonds_accepted": 0}, {"atoms": "Si2–F3", "group": "F", "length_ang": 1.637, "bond_order": 0.59, "charge": -0.6, "hydrogen_bonds_accepted": 0}, {"atoms": "Si2–N4", "group": "NH₂(Si)", "length_ang": 1.97, "bond_order": 0.43, "charge": -0.95, "hydrogen_bonds_accepted": 0}, {"atoms": "Si2–O12", "group": "OH", "length_ang": 1.652, "bond_order": 0.72, "charge": -0.91, "hydrogen_bonds_accepted": 1}, {"atoms": "Si2–O13", "group": "OH", "length_ang": 1.67, "bond_order": 0.7, "charge": -0.89, "hydrogen_bonds_accepted": 1}]}], "barrier": {"at_25_C_kJ_per_mol": {"ωB97M-V": 52.9, "PBE0-D3(BJ)": 51.7, "r²SCAN-D4": 53.2, "LC-ωPBE-D3(BJ)": 53.7, "ωB97M-V in C-PCM": 48.1}, "range_over_the_methods_kJ_per_mol": 5.6, "that_range_as_percent_of_ωB97M-V's_barrier": 11, "by_ωB97M-V_it_runs": "from the separate reactants to saddle 1", "its_parts_by_ωB97M-V_kJ_per_mol": {"energy_in_a_vacuum": -56.6, "the_continuum": 46.9, "zero_point_energy": 9.0, "thermal_enthalpy": 0.5, "minus_T_times_entropy": 53.2}, "the_same_rise_by_the_structures'_B3LYP-D4_kJ_per_mol": 49.3}, "rates": [{"celsius": 25, "barrier_by_ωB97M-V_kJ_per_mol": 52.9, "log10_of_the_rate_per_second_with_1_mol_per_L_of_etchant": {"ωB97M-V": 3.5, "PBE0-D3(BJ)": 3.7, "r²SCAN-D4": 3.5, "LC-ωPBE-D3(BJ)": 3.4, "ωB97M-V in C-PCM": 4.4}, "log10_of_the_dilute_rate_constant_from_the_separate_reactants_by_ωB97M-V_L_per_mol_s": 3.5}, {"celsius": 80, "barrier_by_ωB97M-V_kJ_per_mol": 62.7, "log10_of_the_rate_per_second_with_1_mol_per_L_of_etchant": {"ωB97M-V": 3.6, "PBE0-D3(BJ)": 3.8, "r²SCAN-D4": 3.6, "LC-ωPBE-D3(BJ)": 3.5, "ωB97M-V in C-PCM": 4.3}}, {"celsius": 160, "barrier_by_ωB97M-V_kJ_per_mol": 76.7, "log10_of_the_rate_per_second_with_1_mol_per_L_of_etchant": {"ωB97M-V": 3.7, "PBE0-D3(BJ)": 3.8, "r²SCAN-D4": 3.7, "LC-ωPBE-D3(BJ)": 3.6, "ωB97M-V in C-PCM": 4.3}}], "another_path": {"mechanism": "associative: the centre takes a new group, and the bond breaks afterwards", "points": ["the reactants' complex", {"point": "saddle 4", "what": "Between the two ends of its descents, Si2–O14 forms.", "unstable_mode_per_cm": "113i", "that_mode_mostly_changes": ["Si2–O14"], "free_energy_at_25_C_kJ_per_mol": {"ωB97M-V": 53.8, "PBE0-D3(BJ)": 57.6, "r²SCAN-D4": 57.0, "LC-ωPBE-D3(BJ)": 55.8, "ωB97M-V in C-PCM": 55.5}, "energy_without_thermal_terms_by_ωB97M-V_kJ_per_mol": -17.6, "centre": "Si2", "centre's_charge": 1.95, "centre's_neighbours": [{"atoms": "Si2–N10", "group": "NH(Si), which leaves", "length_ang": 1.68, "bond_order": 0.86, "charge": -1.19, "hydrogen_bonds_accepted": 0}, {"atoms": "Si2–F1", "group": "F", "length_ang": 1.6, "bond_order": 0.65, "charge": -0.56, "hydrogen_bonds_accepted": 0, "angle_from_the_leaving_atom": 122}, {"atoms": "Si2–F3", "group": "F", "length_ang": 1.625, "bond_order": 0.59, "charge": -0.59, "hydrogen_bonds_accepted": 0, "angle_from_the_leaving_atom": 101}, {"atoms": "Si2–N4", "group": "NH₂(Si)", "length_ang": 1.793, "bond_order": 0.61, "charge": -0.99, "hydrogen_bonds_accepted": 0, "angle_from_the_leaving_atom": 121}, {"atoms": "Si2–O14", "group": "OH₂", "length_ang": 2.365, "bond_order": 0.18, "charge": -0.73, "hydrogen_bonds_accepted": 0, "angle_from_the_leaving_atom": 81}]}, {"point": "intermediate 3", "what": "an adduct", "molecules": "Si₄H₁₃N₄OF₂⁺ + 3 H₂O", "energy_without_thermal_terms_by_ωB97M-V_kJ_per_mol": -48.6, "note": "It's the same molecule as intermediate 1, but for its conformer and any protons away from the centre, with a like group named as the one that leaves. So no saddle need be crossed between them.", "centre": "Si2", "centre's_charge": 1.91, "centre's_neighbours": [{"atoms": "Si2–N10", "group": "NH(Si), which leaves", "length_ang": 1.708, "bond_order": 0.82, "charge": -1.17, "hydrogen_bonds_accepted": 0}, {"atoms": "Si2–F1", "group": "F", "length_ang": 1.687, "bond_order": 0.51, "charge": -0.64, "hydrogen_bonds_accepted": 0, "angle_from_the_leaving_atom": 93}, {"atoms": "Si2–F3", "group": "F", "length_ang": 1.686, "bond_order": 0.51, "charge": -0.63, "hydrogen_bonds_accepted": 0, "angle_from_the_leaving_atom": 93}, {"atoms": "Si2–N4", "group": "NH₂(Si)", "length_ang": 1.85, "bond_order": 0.54, "charge": -0.97, "hydrogen_bonds_accepted": 0, "angle_from_the_leaving_atom": 122}, {"atoms": "Si2–O13", "group": "OH₂", "length_ang": 1.733, "bond_order": 0.57, "charge": -0.7, "hydrogen_bonds_accepted": 0, "angle_from_the_leaving_atom": 126}], "imaginary_modes_counted_as_real_per_cm": ["160i"]}, "intermediate 1", "saddle 2", "intermediate 2", "saddle 3", "the products' complex"], "barrier_at_25_C_kJ_per_mol": {"ωB97M-V": 53.8, "PBE0-D3(BJ)": 57.6, "r²SCAN-D4": 57.0, "LC-ωPBE-D3(BJ)": 55.8, "ωB97M-V in C-PCM": 55.5}}, "other_minima": [{"point": "intermediate 4", "what": "an adduct", "molecules": "Si₄H₁₃N₄OF₂⁺ + 3 H₂O", "free_energy_at_25_C_kJ_per_mol": {"ωB97M-V": 14.1, "PBE0-D3(BJ)": 18.4, "r²SCAN-D4": 15.1, "LC-ωPBE-D3(BJ)": 11.6, "ωB97M-V in C-PCM": 12.5}, "energy_without_thermal_terms_by_ωB97M-V_kJ_per_mol": -73.8, "note": "It's the same molecule as intermediate 2, but for its conformer and any protons away from the centre, with a like group named as the one that leaves. So no saddle need be crossed between them.", "centre": "Si2", "centre's_charge": 1.9, "centre's_neighbours": [{"atoms": "Si2–N10", "group": "NH(Si), which leaves", "length_ang": 1.722, "bond_order": 0.77, "charge": -1.17, "hydrogen_bonds_accepted": 0}, {"atoms": "Si2–F1", "group": "F", "length_ang": 1.769, "bond_order": 0.41, "charge": -0.61, "hydrogen_bonds_accepted": 0, "angle_from_the_leaving_atom": 87}, {"atoms": "Si2–F3", "group": "F", "length_ang": 1.692, "bond_order": 0.5, "charge": -0.61, "hydrogen_bonds_accepted": 1, "angle_from_the_leaving_atom": 94}, {"atoms": "Si2–N4", "group": "NH₂(Si)", "length_ang": 1.86, "bond_order": 0.52, "charge": -0.97, "hydrogen_bonds_accepted": 0, "angle_from_the_leaving_atom": 117}, {"atoms": "Si2–O12", "group": "OH", "length_ang": 1.65, "bond_order": 0.77, "charge": -0.9, "hydrogen_bonds_accepted": 0, "angle_from_the_leaving_atom": 128}]}], "net_reaction": {"about": "That bond's reaction with the neutral reagent, between separate molecules in the continuum with no explicit water, each at 1 mol/L but for water, which is pure. Against eight measured equilibria, ωB97M-V's net reactions are 28 kJ/mol (109%) too favourable for the four in which HF replaces a borate's OH, and 6 (47%) off on average for the rest.", "smiles": "F[Si]1(F)N[SiH2]N[SiH2]N[SiH2]N1 + O >> N[SiH2]N[SiH2]N[SiH2]N[Si](O)(F)F", "free_energy_at_25_C_kJ_per_mol": {"ωB97M-V": -18.0, "PBE0-D3(BJ)": -22.9, "r²SCAN-D4": -28.4, "LC-ωPBE-D3(BJ)": -18.3, "CCSD(T)": -15.2, "ωB97M-V in C-PCM": -20.2}, "energy_without_thermal_terms_by_ωB97M-V_kJ_per_mol": -51.7}, "other_saddles_or_held_points": {"about": "These are the structures' own B3LYP-D4 energies, with no thermal terms, above the reactants' complex. None is on the paths above.", "list": [{"between": ["an adduct", "an adduct"], "is_a_saddle": true, "energy_kJ_per_mol": 1.7, "changing_bonds_ang": ["Si–O 3.13"]}, {"between": ["the products' complex", "an adduct"], "is_a_saddle": true, "energy_kJ_per_mol": 7.7, "changing_bonds_ang": ["Si–N 2.70", "O–H 1.46", "O–H 1.05"]}, {"between": ["intermediate 4", "an adduct"], "is_a_saddle": true, "energy_kJ_per_mol": 9.1, "changing_bonds_ang": ["N–H 1.45", "O–H 1.12", "O–H 1.05", "O–H 1.46"]}, {"between": ["intermediate 4", "an adduct"], "is_a_saddle": true, "energy_kJ_per_mol": 10.4, "changing_bonds_ang": ["N–H 1.30", "O–H 1.22"]}, {"between": ["the products' complex", "an adduct"], "is_a_saddle": true, "energy_kJ_per_mol": 12.8, "changing_bonds_ang": ["Si–N 2.78"]}, {"between": ["intermediate 2", "an adduct"], "is_a_saddle": true, "energy_kJ_per_mol": 20.0, "changing_bonds_ang": ["N–H 1.71", "O–H 1.23", "O–H 1.02", "O–H 1.19"]}, {"between": ["intermediate 1", "an adduct"], "is_a_saddle": true, "energy_kJ_per_mol": 32.4, "changing_bonds_ang": ["N–H 1.43", "O–H 1.46", "O–H 1.05", "O–H 1.13"]}, {"between": ["the reactants' complex", "an adduct"], "is_a_saddle": true, "energy_kJ_per_mol": 32.4, "changing_bonds_ang": ["Si–O 2.26"]}]}, "starts_in_the_search": 9293, "doubts": ["Some of these results are doubtful; see the notes after them."], "series": ["SiF₂ in a ring of NH and SiH₂, in which what changes is the ring's size", "SiF₂–NH in the ring SiF₂NH(SiH₂NH)₃ with each etchant"], "structures_ang": {"the separate cluster": ["F -1.476 -1.004 3.142", "Si -0.852 -0.326 1.822", "F -0.128 0.993 2.407", "N -2.122 0.031 0.770", "Si -1.997 0.249 -0.961", "N -0.626 1.196 -1.399", "Si 0.974 0.657 -1.783", "N 2.037 0.453 -0.430", "Si 2.022 -0.828 0.722", "N 0.377 -1.250 1.121", "H -3.028 0.258 1.185", "H -1.827 -1.055 -1.640", "H -3.265 0.894 -1.367", "H -0.692 2.186 -1.148", "H 1.612 1.648 -2.679", "H 0.802 -0.659 -2.440", "H 2.698 1.211 -0.256", "H 2.790 -0.371 1.902", "H 2.599 -2.091 0.201", "H 0.103 -2.193 0.833"], "the reactants' complex": ["F 1.121 4.096 1.539", "Si 0.855 2.626 0.960", "F 0.996 1.679 2.248", "N -0.735 2.430 0.394", "Si -1.931 1.241 0.748", "N -1.438 -0.303 -0.076", "Si -0.825 -0.213 -1.806", "N 0.842 0.142 -1.808", "Si 1.642 1.675 -1.852", "N 1.998 2.260 -0.233", "O -0.738 -3.809 0.309", "O 0.556 -1.599 1.379", "O 2.974 -0.574 0.672", "O -3.149 -2.513 0.130", "H -1.023 3.107 -0.320", "H -1.997 0.910 2.179", "H -3.215 1.639 0.151", "H -2.213 -1.022 -0.023", "H -1.595 0.877 -2.430", "H -1.114 -1.546 -2.358", "H 1.451 -0.657 -1.605", "H 0.723 2.596 -2.552", "H 2.949 1.564 -2.529", "H 2.936 2.653 -0.114", "H 1.461 -1.255 1.159", "H -0.659 -4.570 0.904", "H -0.193 -3.099 0.721", "H 0.457 -1.490 2.337", "H -0.670 -0.754 0.499", "H 3.664 -0.611 1.353", "H 2.810 0.377 0.532", "H -2.352 -3.098 0.186", "H -3.590 -2.762 -0.696"], "saddle 1": ["F 0.756 0.800 -2.254", "Si -0.140 -0.047 -1.245", "F -1.656 0.304 -1.592", "N 0.088 -1.697 -1.301", "Si -1.028 -3.025 -1.561", "N -2.305 -2.929 -0.412", "Si -2.147 -2.604 1.277", "N -1.829 -0.935 1.674", "Si -0.332 -0.163 1.890", "N 0.148 0.727 0.336", "O 2.776 1.668 0.391", "O -0.882 3.318 0.122", "O 1.748 3.931 -0.676", "O 2.934 -0.895 -0.715", "H 1.077 -1.956 -1.214", "H -0.178 -4.227 -1.407", "H -1.642 -2.992 -2.907", "H -3.254 -2.947 -0.789", "H -3.406 -2.998 1.940", "H -0.968 -3.347 1.776", "H -2.654 -0.329 1.708", "H -0.359 0.926 2.880", "H 0.745 -1.144 2.088", "H 1.168 1.005 0.422", "H -0.334 1.667 0.319", "H 2.513 2.537 -0.014", "H 3.144 1.874 1.263", "H -1.618 3.441 -0.499", "H -1.162 3.757 0.941", "H 1.798 3.975 -1.643", "H 0.796 3.791 -0.473", "H 3.143 -1.489 0.021", "H 3.059 0.004 -0.345"], "intermediate 1": ["F 0.191 -0.635 -0.774", "Si 0.531 0.174 0.681", "F 0.948 0.804 2.186", "N -0.421 1.522 0.245", "Si -1.249 1.877 -1.239", "N -2.647 0.878 -1.422", "Si -3.644 0.298 -0.145", "N -3.018 -1.066 0.746", "Si -2.001 -1.090 2.103", "N -0.234 -1.271 1.574", "O 2.199 -0.016 0.340", "O 4.106 0.689 1.877", "O 1.118 -1.057 -3.354", "O 3.259 -0.901 -1.724", "H -0.425 2.280 0.927", "H -0.409 1.690 -2.444", "H -1.606 3.314 -1.117", "H -2.793 0.465 -2.345", "H -3.786 1.384 0.851", "H -4.940 -0.122 -0.719", "H -3.208 -1.980 0.325", "H -2.035 0.185 2.833", "H -2.208 -2.276 2.953", "H 0.325 -1.477 2.414", "H 3.810 1.014 2.744", "H 2.572 -0.942 -2.443", "H 2.625 -0.396 -0.563", "H 2.934 0.275 0.998", "H 4.686 -0.065 2.077", "H 0.985 -0.311 -3.959", "H 0.564 -0.852 -2.577", "H 3.938 -0.280 -2.034", "H -0.167 -2.114 0.987"], "saddle 2": ["F 0.144 -0.696 -0.794", "Si 0.537 0.032 0.698", "F 0.953 0.571 2.246", "N -0.369 1.435 0.332", "Si -1.175 1.903 -1.130", "N -2.623 0.987 -1.358", "Si -3.639 0.384 -0.106", "N -3.070 -1.050 0.709", "Si -2.053 -1.184 2.060", "N -0.298 -1.421 1.523", "O 2.180 -0.198 0.340", "O 4.069 0.376 2.037", "O 1.150 -0.907 -3.346", "O 3.231 -0.828 -1.742", "H -0.345 2.156 1.053", "H -0.346 1.734 -2.346", "H -1.460 3.349 -0.941", "H -2.804 0.646 -2.304", "H -3.733 1.420 0.947", "H -4.954 0.052 -0.696", "H -3.298 -1.932 0.242", "H -2.034 0.056 2.850", "H -2.318 -2.397 2.855", "H 0.250 -1.689 2.353", "H 2.674 -0.504 -0.685", "H 2.525 -0.833 -2.461", "H 2.886 0.053 1.021", "H 3.852 1.122 2.620", "H 4.883 0.646 1.581", "H 1.018 -0.118 -3.894", "H 0.560 -0.782 -2.576", "H 3.876 -0.143 -1.986", "H -0.267 -2.239 0.898"], "intermediate 2": ["F -1.366 -2.319 2.383", "Si -1.533 -1.237 1.075", "F -1.591 -0.191 -0.291", "N -1.123 0.114 2.083", "Si -1.248 1.779 1.748", "N 0.178 2.321 0.705", "Si 1.803 1.496 0.987", "N 1.835 0.003 0.168", "Si 1.566 -1.584 0.741", "N -0.115 -2.122 0.265", "O 1.614 0.223 -2.760", "O -0.542 1.707 -1.962", "O 0.101 -2.070 -2.564", "O -3.054 -1.780 0.699", "H -0.923 -0.115 3.057", "H -1.072 2.551 2.991", "H -2.427 2.195 0.974", "H 0.295 3.341 0.824", "H 2.774 2.453 0.431", "H 1.898 1.316 2.444", "H 1.977 0.075 -0.853", "H 2.454 -2.557 0.082", "H 1.624 -1.630 2.209", "H -0.166 -2.066 -0.783", "H -0.194 -3.125 0.486", "H 2.114 0.500 -3.543", "H 0.649 -1.271 -2.749", "H -1.122 0.978 -1.667", "H -0.072 2.208 -0.312", "H -0.733 -1.915 -3.033", "H -1.101 2.299 -2.488", "H 0.891 0.883 -2.643", "H -3.393 -2.461 1.298"], "saddle 3": ["F 2.733 -1.781 1.476", "Si 1.174 -1.313 1.682", "F 0.982 -1.851 3.188", "N 0.437 -2.293 0.476", "Si 0.950 -2.583 -1.128", "N 0.533 -1.088 -2.120", "Si -1.208 -0.475 -2.041", "N -1.470 0.363 -0.587", "Si -2.246 -0.147 0.874", "N -1.144 -0.603 2.172", "O -0.279 2.280 1.548", "O 2.037 1.059 -1.169", "O 0.447 3.368 -0.906", "O 1.444 0.276 1.490", "H -0.491 -2.656 0.696", "H 2.408 -2.713 -1.266", "H 0.174 -3.672 -1.742", "H 1.153 -0.277 -1.814", "H -1.314 0.392 -3.227", "H -2.030 -1.695 -2.104", "H -1.125 1.325 -0.576", "H -3.148 0.928 1.334", "H -2.984 -1.384 0.535", "H -0.993 0.142 2.857", "H -0.193 2.874 2.308", "H -1.496 -1.408 2.698", "H 0.790 -1.250 -3.107", "H 1.497 1.880 -1.205", "H 2.020 0.821 -0.218", "H 0.926 4.211 -0.953", "H -0.310 3.477 -1.504", "H 0.745 0.983 1.571", "H -0.019 2.810 0.760"], "the products' complex": ["F 0.942 -2.684 -2.348", "Si -0.159 -2.023 -1.255", "F -1.417 -2.600 -2.129", "N -1.505 -1.311 -0.006", "Si -2.646 -0.013 -0.576", "N -1.954 1.542 -0.441", "Si -1.796 2.546 0.961", "N -0.486 2.084 2.013", "Si 1.179 2.162 1.681", "N 1.710 0.615 0.847", "O 1.107 -1.656 2.370", "O 0.342 -0.465 -1.476", "O 0.384 -2.960 0.016", "O 2.354 0.126 -3.184", "H -2.050 -2.111 0.339", "H -2.981 -0.338 -1.971", "H -3.809 -0.108 0.329", "H -1.360 1.813 -1.229", "H -3.032 2.432 1.763", "H -1.535 3.916 0.475", "H -0.757 1.552 2.843", "H 1.462 3.222 0.698", "H 2.019 2.211 2.889", "H 2.703 0.627 0.576", "H 1.100 -3.572 -0.215", "H 1.168 0.400 -0.018", "H 1.843 -2.098 2.820", "H 1.573 -0.224 1.471", "H 1.063 -0.310 -2.140", "H 2.183 0.957 -3.656", "H -1.015 -0.964 0.829", "H 0.874 -2.240 1.613", "H 2.492 -0.529 -3.887"], "saddle 4": ["F -0.559 2.348 -1.456", "Si -0.514 0.782 -1.132", "F 0.840 0.379 -1.934", "N 0.109 0.553 0.534", "Si -0.231 -1.030 1.421", "N 0.409 -2.334 0.541", "Si -0.375 -3.363 -0.628", "N -0.326 -2.797 -2.257", "Si -1.339 -1.587 -2.947", "N -1.618 -0.301 -1.791", "O -0.298 2.683 2.267", "O 2.933 0.809 0.665", "O 2.373 3.186 2.026", "O -2.446 1.488 0.036", "H 1.156 0.636 0.497", "H 0.443 -0.819 2.713", "H -1.697 -1.114 1.509", "H 1.421 -2.463 0.621", "H -1.795 -3.418 -0.215", "H 0.293 -4.681 -0.574", "H 0.468 -3.098 -2.825", "H -2.706 -2.075 -3.244", "H -0.688 -1.111 -4.187", "H -2.598 -0.165 -1.546", "H -2.347 2.297 0.563", "H 2.670 2.360 1.581", "H 0.655 2.955 2.243", "H 3.409 0.872 -0.178", "H -0.178 1.357 1.162", "H 2.881 3.228 2.851", "H 3.383 0.105 1.159", "H -0.789 3.443 1.920", "H -2.941 0.874 0.603"], "intermediate 3": ["F -1.815 0.794 -0.119", "Si -0.341 0.200 0.447", "F 1.195 -0.223 0.998", "N 0.342 0.428 -1.257", "Si -0.039 -0.873 -2.498", "N 0.842 -2.285 -2.148", "Si 0.399 -3.652 -1.160", "N 0.719 -3.500 0.526", "Si -0.276 -2.672 1.672", "N -1.022 -1.284 0.949", "O -0.639 2.996 -1.990", "O 1.714 2.338 2.872", "O -0.214 1.646 1.392", "O -1.498 3.742 0.641", "H 1.366 0.517 -1.204", "H -1.487 -1.102 -2.384", "H 0.368 -0.264 -3.777", "H 1.820 -2.273 -2.448", "H -1.064 -3.805 -1.326", "H 1.155 -4.814 -1.676", "H 1.638 -3.805 0.851", "H 0.565 -2.356 2.849", "H -1.421 -3.510 2.112", "H -2.031 -1.357 0.823", "H 2.555 2.413 2.391", "H 0.030 3.613 -2.324", "H -2.460 3.736 0.774", "H 1.885 1.692 3.578", "H -0.773 2.471 1.166", "H 0.000 1.356 -1.613", "H 0.604 1.888 1.981", "H -0.934 3.376 -1.136", "H -1.185 4.571 1.038"], "intermediate 4": ["F -0.202 0.564 -2.005", "Si -0.636 -1.026 -1.361", "F -0.920 -2.544 -0.670", "N 1.145 -1.127 -0.834", "Si 2.333 -0.043 -1.705", "N 2.236 1.544 -1.056", "Si 1.013 2.736 -0.932", "N -0.246 2.221 0.319", "Si -1.875 1.484 -0.153", "N -1.711 -0.208 -0.293", "O 0.920 0.098 1.722", "O -0.950 -1.607 -2.872", "O -1.093 -0.896 3.188", "O -1.832 -3.178 1.868", "H 1.160 -0.842 0.177", "H 2.059 -0.181 -3.142", "H 3.663 -0.578 -1.355", "H 3.077 1.798 -0.530", "H 0.283 3.062 -2.163", "H 1.621 3.932 -0.318", "H -0.432 3.033 0.928", "H -2.750 1.794 0.993", "H -2.281 2.216 -1.363", "H -1.483 -3.045 0.964", "H 0.224 1.518 0.955", "H 1.705 0.250 2.269", "H -0.868 -0.965 -3.592", "H 1.459 -2.106 -0.838", "H -2.199 -0.768 0.405", "H -1.395 -3.981 2.191", "H -1.361 -1.752 2.769", "H 0.226 -0.287 2.326", "H -0.887 -1.116 4.109"]}, "notes_on_the_results": {"doubts": ["For intermediate 3: a further imaginary mode of 160i cm⁻¹ remained, though it was pushed along that mode and relaxed again."]}, "run_times": ["search by a learned potential (OrbMol-v2) plus a model of solvation (33 atoms): 921 s on 32 vCPUs (AMD EPYC).", "convergence of saddles, with the descents to their ends, by B3LYP-D4 in C-PCM water, in PySCF, 14 runs (33 atoms): 490 to 3,054 s each on 16 vCPUs (AMD EPYC, Intel Xeon).", "relaxation of the lowest candidates by B3LYP-D4 in C-PCM water, in PySCF, 8 runs (33 atoms): 359 to 1,093 s each on 16 vCPUs (AMD EPYC, Intel Xeon).", "vibrations by B3LYP-D4 in C-PCM water, in PySCF, 11 runs (33 atoms): 836 to 1,329 s each on 32 vCPUs (AMD EPYC, Intel Xeon).", "def2-TZVPD single points in PySCF, in four functionals in SMD water, and in ωB97M-V also in C-PCM and a vacuum, 17 runs (33 atoms): 746 to 1,411 s each on 8 vCPUs (AMD EPYC, Intel Xeon).", "search by a learned potential (OrbMol-v2) plus a model of solvation, 3 runs (13 to 23 atoms): 161 to 310 s each on 16 vCPUs (AMD EPYC, Intel Xeon).", "relaxation of the lowest candidates by B3LYP-D4 in C-PCM water, in PySCF, 2 runs (20 to 23 atoms): 271 to 405 s each on 8 vCPUs (AMD EPYC).", "vibrations by B3LYP-D4 in C-PCM water, in PySCF, 2 runs (20 to 23 atoms): 502 to 797 s each on 16 vCPUs (AMD EPYC, Intel Xeon).", "relaxation of the lowest candidates by B3LYP-D4 in C-PCM water, in PySCF, 2 runs (3 to 13 atoms): 17 to 107 s each on 4 vCPUs (AMD EPYC).", "vibrations by B3LYP-D4 in C-PCM water, in PySCF, 2 runs (3 to 13 atoms): 7 to 149 s each on 4 vCPUs (AMD EPYC, Intel Xeon).", "search by a learned potential (OrbMol-v2) plus a model of solvation (3 atoms): 10 s on 4 vCPUs (AMD EPYC).", "def2-TZVPD single points in PySCF, in four functionals in SMD water, and in ωB97M-V also in C-PCM and a vacuum, 4 runs (3 to 23 atoms): 18 to 755 s each on 4 vCPUs (AMD EPYC, Intel Xeon)."]}